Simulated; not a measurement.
{"formula": "Sr3Ge2B6O16", "space_group": "P-1", "property": "large polarons", "method": {"name": "r²SCAN, by Fröhlich's model and Feynman's solution of it, from the band masses, the Born charges and the vibrations at Γ", "program": "dft", "known_error": "In our tests on six simple semiconductors and halides, the electrons' coupling lay within 20% of the value that follows from measurements in five (listed by Devreese, arXiv:cond-mat/0004497) and was half of it in CuCl (whose measured phonon we took from memory), and holes, edges of d or f bands and compounds of Pb, Bi or Po weren't tested."}, "notes": ["Masses are in electron masses, at the polar phonons' energy from each band edge, and α is the Fröhlich coupling. The model leaves out short-range forces, which can trap a carrier whatever its α.", "Here k is in the reciprocal vectors of the cell that is given.", "The remaining notes are on the crystal's structure and ground state.", "The gap in r²SCAN is typically 20 to 30% too narrow, by our tests."], "structure": {"cell": {"a": 5.005, "b": 7.343, "c": 8.483, "alpha": 76.49, "beta": 77.2, "gamma": 89.74}, "sites": [["Sr", "1a", 0, 0, 0], ["Sr", "2i", 0.0967, 0.593, 0.7575], ["Ge", "2i", 0.2991, 0.1856, 0.553], ["B", "2i", 0.2707, 0.7422, 0.3042], ["B", "2i", 0.46, 0.3117, 0.9606], ["B", "2i", 0.4611, 0.0903, 0.2409], ["O", "2i", 0.0293, 0.3074, 0.6406], ["O", "2i", 0.1869, 0.3216, 0.9883], ["O", "2i", 0.266, 0.1827, 0.3535], ["O", "2i", 0.2935, 0.9639, 0.6885], ["O", "2i", 0.3312, 0.9347, 0.2043], ["O", "2i", 0.3748, 0.6112, 0.1974], ["O", "2i", 0.3871, 0.704, 0.454], ["O", "2i", 0.409, 0.7719, 0.9147]], "relaxed_in": "r²SCAN", "starting_structure": "a measured one from the Crystallography Open Database"}, "values": {"electron_frohlich_coupling": 2.89, "electron_polaron_binding_meV": 181, "electron_polaron_mass_m_e": 1.2, "hole_frohlich_coupling": 10.3, "hole_polaron_binding_meV": null, "hole_polaron_mass_m_e": null, "mean_longitudinal_polar_phonon_meV": 60}, "ground_state": {"method": "r²SCAN", "program": "dft", "energy_above_hull_meV_per_atom": 0, "magnetic_order": "none"}, "notes_on_the_results": {"notes": ["ε∞ is 2.92 and ε₀ is 8.39, and 1/ε∞ − 1/ε₀, as a mean over directions, is 0.223. The longitudinal polar modes that screen most lie between 20 and 160 meV. One mean stands for them only roughly.", "Electrons, at Γ: the conductivity mass is 0.64, and α uses ⟨√m⟩² = 0.62. Summed over the polar modes, α is 2.89, and with a mean phonon of 60 meV the length √(ħ/2mω) is 10.1 Å. The polaron is bound by 181 meV, and its mass is 1.2.", "Holes, at a point near k = (−0.38, 0.11, 0.24): the conductivity mass is 9.4, and α uses ⟨√m⟩² = 7.8. Summed over the polar modes, α is 10.28, and with a mean phonon of 60 meV the length √(ħ/2mω) is 2.9 Å. The polaron is bound by 842 meV, and its mass is 1600. With the band's anisotropy, the coupling adds to the polaron's mass, to first order, as α = 12.35 would in a round band. By direction and band, the masses run from about 3.1 to 17 or more, so one mass stands for them only roughly. The polaron's binding and mass count as no value, since so strongly coupled a carrier may well trap itself and hop, which a large polaron's model doesn't describe. Many carriers would lie further from the edge than the band was followed, so the conductivity mass and the polaron's mass are rough.", "Each band within 0.12 eV of an edge is calculated out to 0.4 Å⁻¹ from it, and interpolated smoothly between the calculated directions. The conductivity mass is from the carriers' mean squared speed in those bands, by Boltzmann's weights. Their kT is set to two fifths of the phonons' energy, so that a parabolic band's current would be carried at that energy.", "For the coupling and the range of masses, a band is taken as a parabola in each direction, which understates α and the polaron's mass where it flattens further out. Where it doesn't reach the phonons' energy, the parabola is fitted where it comes nearest to that, and is rough. In the coupling, a split-off band counts by its Boltzmann factor at 300 K, or is left out if it's over 0.04 eV away and flat in some direction. A polaron's mass is the conductivity mass times the factor that Feynman's whole solution gives for the ellipsoid that best fits its band."]}, "run_times": {"this_property": ["r²SCAN DFPT Γ-point phonons, permittivity and Born charges with their ground state (27 atoms, 36 k-points, further k-points of its own for the field's response): 73 s on 16 vCPUs (AMD EPYC).", "r²SCAN single point with band energies, 2 runs (27 atoms, 36 k-points): 19 s (bands at 189 k-points) and 32 s (bands at 393 k-points) on 16 vCPUs (AMD EPYC).", "r²SCAN single point with band energies (27 atoms, 36 k-points, bands at 1 k-point): 18 s on 4 vCPUs (AMD EPYC).", "Together these used 34 vCPU-minutes."]}}